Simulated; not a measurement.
{"conductor": "Co (hcp)", "space_group": "P6_3/mmc (194)", "shape": "a free-standing (0001) film", "atoms_in_the_bare_cut's_repeat": "Co4", "cover_on_the_upper_face": "F", "nominal_thickness_nm_at_PBEsol's_lattice": 0.79, "series": ["The (0001) films of Co (hcp), with F on the upper face", "Covers on the 0.79 nm (0001) film of Co (hcp)"], "about": "The ballistic conductance counts the channels that are open along the current, with the atoms at rest. It's the most that this perfect periodic structure could pass, with ideal contacts, and isn't a resistivity: a real line conducts far less once it's longer than a mean free path, and roughness can scatter its surface's states most.", "method": "Plane-wave PAW DFT in VASP, in PBEsol, r²SCAN and RPBE, at 450 eV, with the datasets F and Co, about 13 Å of vacuum and no dipole correction. The structure is PBEsol's, and in r²SCAN and RPBE it's scaled evenly to that method's own bulk volume, without being relaxed again. The self-consistent run, which gives the work function, has a Gaussian smearing of 0.06 eV, and k-points that span 60 Å or more. In its fixed potential we took the bands and their slopes at 1817 k-points in PBEsol, on a mesh that is 3 times as fine near the Fermi level. Our own script then continued each level linearly across its cell of that mesh, found the chemical potential at 300 K, and averaged the number of open channels over the electrons' energies. The bulk's values are calculated likewise, along the same direction. The nominal thickness is that of a layer that holds the conductor's atoms at the bulk's mean volume for an atom. The adsorption energy is over the bare film and half of a molecule of F2, at 0 K and with no zero-point energy, so a negative one binds. 1 fΩ m² is 10⁻¹⁵ Ω m², and one quantum is 77.5 µS.", "structure_found_by": "It's a flat cut through the crystal. It keeps PBEsol's bulk lattice along its plane, in the shortest repeat. PBEsol relaxed all its atoms, both as cut and from a shaken start with no symmetry. The shaken one ended no lower, to within 4 meV, so PBEsol then relaxed the other. Longer repeats and other packings weren't searched, so it needn't be the lowest form, and a real film might reconstruct or break up. One F atom in each 2 of those repeats was then set on the upper face at 6 places in turn, and the whole film was shaken and relaxed in PBEsol. Those ended up to 0.06 eV apart, and PBEsol relaxed the lowest, in any symmetry that it nearly had and that cost it no energy. It did the same for the next that was over 0.02 eV higher, and this is the lower of the two. Other coverages, other orders and starts beneath the face weren't tried. The cover has one atom in every 2 repeats of the bare film, or 9.6 per nm². It's perfectly ordered, so it changes the bands but scatters nothing. Its atoms lie 2.5 Å apart, in rows that are 4.3 Å apart and run at 60° to [11-20] and 30° to [1-100]. PBEsol's relaxation has 0.1 eV of smearing, and k-points that span 40 Å or more. With those it also tried a start with parallel moments and one with mixed signs, and larger moments where a start didn't settle. As in the bulk, it was relaxed with moments, and the lowest state was kept. The other methods start from its moments. Each method's final run also started from larger moments, whose state is taken, with no further relaxation, if it's over 3 meV lower. Another magnetic order may be lower still. The bare film, with which it's compared, is magnetic.", "tests": "Our sums gave free electrons' exact conductance within 1% in one, two and three dimensions, but they can miscount at a node or a small gap, usually upwards, unless the mesh there is very fine. Several metals' bulk conductances are within about 1% of those that a second code, our DFT code, gave by another method, and CoSi's and CuAl2's within 3%. A finer mesh moved most tested bulks' by at most about 1%. In seven films, of Cu, Ru, Mo, NiAl, MoP, CoSi and NbAs, a cutoff of 600 eV, 5 Å more vacuum, denser k-points or a finer mesh for the bands moved r²SCAN's conductance by at most 1.1%, its excess energy by 0.4% and its work function by 0.03 eV (0.7%). ", "lab_check": "The conductance hasn't been checked against measurements. The work functions missed our check, on 24 clean faces of ten elements, in films of 1.5 nm or more, against Derry, Kern and Worth's recommended values (as arXiv:1902.07811 quotes them). On average r²SCAN's were 0.28 eV (5.9%) off, PBEsol's 0.20 eV (4.2%) and RPBE's 0.41 eV (8.7%), mostly too low, where our mark was 5%. Their changes between faces were 38 to 43% off, against a mark of 35%, though about 89% had the right sign.", "doubts": ["Some of these results are doubtful; see the notes after them."], "results": {"PBEsol": {"ballistic_conductance_along": {"[11-20]": {"in_quanta_of_2e2_over_h_per_nm_of_width": 9.77, "per_area_of_the_cross_section_per_fOhm_m2": 0.955, "the_bulk's_per_fOhm_m2": 1.12, "over_the_bulk's": 0.856, "over_the_bare_film's": 0.771, "quanta_with_the_chemical_potential_shifted_by_eV": {"-0.2": 9.03, "-0.1": 8.78, "+0.1": 9.96, "+0.2": 10.3}, "percent_in_the_up_spin": 42, "conductivity_over_the_bulk's_if_all_states_had_one_lifetime": 0.748}, "[1-100]": {"in_quanta_of_2e2_over_h_per_nm_of_width": 11.1, "per_area_of_the_cross_section_per_fOhm_m2": 1.08, "the_bulk's_per_fOhm_m2": 1.09, "over_the_bulk's": 0.997, "over_the_bare_film's": 0.9, "quanta_with_the_chemical_potential_shifted_by_eV": {"-0.2": 9.78, "-0.1": 9.87, "+0.1": 11.6, "+0.2": 11.8}, "percent_in_the_up_spin": 41, "conductivity_over_the_bulk's_if_all_states_had_one_lifetime": 0.957}}, "density_of_states_at_the_chemical_potential_per_eV_and_atom_of_the_conductor": 0.946, "the_bulk's_density_of_states": 0.832, "mean_of_the_two_faces'_work_functions_eV": 5.53, "adsorption_energy_eV_per_atom": -3.07, "moments_in_the_atoms'_spheres_muB": {"least": 0.14, "most": 1.9, "sum": 13.67}}, "r²SCAN": {"lengths_scaled_by": 1.0093, "ballistic_conductance_along": {"[11-20]": {"in_quanta_of_2e2_over_h_per_nm_of_width": 8.18, "per_area_of_the_cross_section_per_fOhm_m2": 0.792, "the_bulk's_per_fOhm_m2": 1.06, "over_the_bulk's": 0.747, "over_the_bare_film's": 0.763, "quanta_with_the_chemical_potential_shifted_by_eV": {"-0.2": 9.01, "-0.1": 8.68, "+0.1": 7.84, "+0.2": 8.46}, "percent_in_the_up_spin": 50, "conductivity_over_the_bulk's_if_all_states_had_one_lifetime": 0.697}, "[1-100]": {"in_quanta_of_2e2_over_h_per_nm_of_width": 9.21, "per_area_of_the_cross_section_per_fOhm_m2": 0.893, "the_bulk's_per_fOhm_m2": 1.03, "over_the_bulk's": 0.868, "over_the_bare_film's": 0.891, "quanta_with_the_chemical_potential_shifted_by_eV": {"-0.2": 9.64, "-0.1": 9.49, "+0.1": 9.19, "+0.2": 9.73}, "percent_in_the_up_spin": 52, "conductivity_over_the_bulk's_if_all_states_had_one_lifetime": 0.927}}, "density_of_states_at_the_chemical_potential_per_eV_and_atom_of_the_conductor": 0.447, "the_bulk's_density_of_states": 0.786, "mean_of_the_two_faces'_work_functions_eV": 5.55, "adsorption_energy_eV_per_atom": -3.51, "moments_in_the_atoms'_spheres_muB": {"least": 0.12, "most": 2.05, "sum": 15.23}}, "RPBE": {"lengths_scaled_by": 1.0247, "ballistic_conductance_along": {"[11-20]": {"in_quanta_of_2e2_over_h_per_nm_of_width": 9.03, "per_area_of_the_cross_section_per_fOhm_m2": 0.862, "the_bulk's_per_fOhm_m2": 1.07, "over_the_bulk's": 0.809, "over_the_bare_film's": 0.772, "quanta_with_the_chemical_potential_shifted_by_eV": {"-0.2": 9.36, "-0.1": 8.9, "+0.1": 9.42, "+0.2": 9.79}, "percent_in_the_up_spin": 46, "conductivity_over_the_bulk's_if_all_states_had_one_lifetime": 0.753}, "[1-100]": {"in_quanta_of_2e2_over_h_per_nm_of_width": 10.2, "per_area_of_the_cross_section_per_fOhm_m2": 0.975, "the_bulk's_per_fOhm_m2": 1.04, "over_the_bulk's": 0.941, "over_the_bare_film's": 0.905, "quanta_with_the_chemical_potential_shifted_by_eV": {"-0.2": 9.92, "-0.1": 9.73, "+0.1": 11.0, "+0.2": 11.5}, "percent_in_the_up_spin": 46, "conductivity_over_the_bulk's_if_all_states_had_one_lifetime": 0.972}}, "density_of_states_at_the_chemical_potential_per_eV_and_atom_of_the_conductor": 0.767, "the_bulk's_density_of_states": 0.903, "mean_of_the_two_faces'_work_functions_eV": 5.33, "adsorption_energy_eV_per_atom": -2.79, "moments_in_the_atoms'_spheres_muB": {"least": 0.13, "most": 1.97, "sum": 14.34}}}, "agreement_on_the_conductance_per_area": {"[11-20]": {"range_across_methods_as_percent_of_their_mean": 19, "it_is": "below the bulk's in every method"}, "[1-100]": {"range_across_methods_as_percent_of_their_mean": 19, "it_is": "within 3% of the bulk's in at least one method"}}, "inside_the_film": {"about": "In PBEsol. The shares of the conductance along [11-20] weigh each state by its projections on the atoms' spheres, which favour d orbitals.", "layers": 4, "spacings_of_the_top_layers_in_the_bulk_and_here_A": [[1.981, 1.942], [1.981, 2.03], [1.981, 1.919]], "the_cover": {"atoms_per_nm2": 9.6, "height_over_the_conductor's_highest_atom_A": 1.36, "bonds_within_1.25_times_its_shortest_A": {"Co": [1.97, 2.03, 2.03]}, "percent_of_the_conductance": 1.3}, "percent_of_the_conductance_by_layer_from_the_top": [["Co2", 22.2], ["Co2", 25.7], ["Co2", 23.9], ["Co2", 26.9]]}, "structure_in_PBEsol": {"repeat_A": [[3.681, 2.1252, 0.0], [-1.227, 2.1252, 0.0]], "currents'_directions": {"[11-20]": [1.0, 0.0, 0.0], "[1-100]": [0.0, -1.0, 0.0]}, "atoms_A": [["Co", 2.476, 1.427, 7.453], ["Co", 1.252, 0.72, 9.375], ["Co", 2.485, 1.432, 11.407], ["Co", 1.224, 0.704, 13.306], ["Co", 3.703, 3.553, 7.456], ["Co", 2.473, 2.842, 9.371], ["Co", 3.704, 3.553, 11.399], ["Co", 2.521, 2.87, 13.382], ["F", 2.386, 1.375, 14.746]], "their_moments_muB": [1.71, 1.62, 1.66, 1.81, 1.69, 1.62, 1.55, 1.9, 0.14]}, "notes_on_the_results": {"doubts": ["A start with moments didn't settle or gave no result, so a lower magnetic state may be missed."]}, "run_times": ["PBEsol relaxation of a bulk crystal, in VASP, 2 runs (2 atoms): 19 to 57 s each on 16 vCPUs (AMD EPYC).", "PBEsol bands of a bulk crystal, in VASP (2 atoms): 169 s on 16 vCPUs (AMD EPYC).", "r²SCAN relaxation of a bulk crystal, in VASP, 2 runs (2 atoms): 47 to 175 s each on 16 vCPUs (AMD EPYC).", "r²SCAN bands of a bulk crystal, in VASP (2 atoms): 511 s on 16 vCPUs (AMD EPYC).", "RPBE relaxation of a bulk crystal, in VASP, 2 runs (2 atoms): 31 to 58 s each on 16 vCPUs (AMD EPYC).", "RPBE bands of a bulk crystal, in VASP (2 atoms): 154 s on 16 vCPUs (AMD EPYC).", "PBEsol relaxation of a film, in VASP, 13 runs (4 to 9 atoms): 60 to 1,392 s each on 16 vCPUs (AMD EPYC, Intel Xeon).", "PBEsol single point of a film, in VASP, 9 runs (4 to 9 atoms): 35 to 4,156 s each on 16 vCPUs (AMD EPYC, Intel Xeon).", "single point or bands in VASP, with no result, 4 runs: 1,305 to 5,811 s each on 16 vCPUs (AMD EPYC, Intel Xeon).", "PBEsol bands of a film, in VASP, 2 runs (4 to 9 atoms): 594 to 3,393 s each on 16 vCPUs (Intel Xeon).", "PBEsol single point of a bulk crystal, in VASP (2 atoms): 36 s on 16 vCPUs (AMD EPYC).", "r²SCAN bands of a film, in VASP, 2 runs (4 to 9 atoms): 1,526 to 10,122 s each on 16 vCPUs (AMD EPYC).", "r²SCAN single point of a film, in VASP, 4 runs (4 to 9 atoms): 387 to 2,439 s each on 16 vCPUs (AMD EPYC, Intel Xeon).", "r²SCAN single point of a bulk crystal, in VASP (2 atoms): 75 s on 16 vCPUs (AMD EPYC).", "RPBE bands of a film, in VASP, 2 runs (4 to 9 atoms): 569 to 3,257 s each on 16 vCPUs (AMD EPYC, Intel Xeon).", "RPBE single point of a film, in VASP, 4 runs (4 to 9 atoms): 122 to 662 s each on 16 vCPUs (AMD EPYC, Intel Xeon).", "RPBE single point of a bulk crystal, in VASP (2 atoms): 36 s on 16 vCPUs (AMD EPYC).", "PBEsol relaxation of a film, in VASP, which ended unfinished (9 atoms): 3,032 s on 16 vCPUs (Intel Xeon).", "PBEsol relaxation of a molecule, in VASP, 2 runs (2 atoms): 6 to 47 s each on 16 vCPUs (AMD EPYC).", "PBEsol single point of a molecule, in VASP (2 atoms): 12 s on 16 vCPUs (AMD EPYC).", "r²SCAN relaxation of a molecule, in VASP, 2 runs (2 atoms): 22 to 31 s each on 16 vCPUs (AMD EPYC).", "r²SCAN single point of a molecule, in VASP (2 atoms): 42 s on 16 vCPUs (AMD EPYC).", "RPBE relaxation of a molecule, in VASP, 2 runs (2 atoms): 8 to 17 s each on 16 vCPUs (AMD EPYC).", "RPBE single point of a molecule, in VASP (2 atoms): 12 s on 16 vCPUs (AMD EPYC)."]}